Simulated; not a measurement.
{"formula": "PbVOF5", "space_group": "Pbcm", "property": "effective masses", "method": {"name": "r²SCAN without spin–orbit coupling or phonons, as the bare bands' conductivity masses, averaged over each edge's carriers at 300 K", "program": "The DFT code and BoltzTraP2 26.3.1"}, "notes": ["A carrier's mass is the harmonic mean over directions.", "The distance to the next band is the least at one k-point, among the states within 0.1 eV of the edge.", "A density-of-states mass gives the effective density of states at 300 K, and can lie under the conductivity mass where a band isn't parabolic.", "Spin–orbit coupling on its heavy atoms can change the masses markedly.", "Values are capped at 50 mₑ. A heavier mass is only rough, and the interpolation's noise can make it far too light.", "The remaining notes are on the crystal's structure and ground state.", "In our tests on thirteen oxides of pentavalent V, the gap in r²SCAN was from 13% narrower than the measured one to 30% wider, and more often wider."], "caution": "Some of these results are doubtful; see the notes after them.", "structure": {"cell": {"a": 4.858, "b": 9.795, "c": 9.361}, "sites": [["Pb", "4c", 0.029, 0.25, 0], ["V", "4d", 0.4043, 0.5485, 0.25], ["O", "4d", 0.3486, 0.9459, 0.25], ["F", "4d", 0.0581, 0.6857, 0.25], ["F", "8e", 0.1915, 0.0314, 0.6106], ["F", "8e", 0.479, 0.1695, 0.1128]], "relaxed_in": "r²SCAN", "starting_structure": "a calculated one from the Materials Project"}, "values": {"electron_mass_mₑ": "over 50", "electron_masses_by_direction_mₑ": {"along c": 49, "along b": "over 50", "along a": "over 50"}, "electron_density_of_states_mass_mₑ": 21, "effective_density_of_conduction_states_at_300_K_per_cm3": 2.4e+21, "conduction_bottom_at": "Γ", "distance_to_the_next_conduction_band_eV": 0.0, "hole_mass_mₑ": 1.0, "hole_masses_by_direction_mₑ": {"along c": 0.41, "along b": 3.7, "along a": 7.5}, "hole_density_of_states_mass_mₑ": 2.0, "effective_density_of_valence_states_at_300_K_per_cm3": 7e+19, "valence_top_at": "Γ", "distance_to_the_next_valence_band_eV": 0.06}, "ground_state": {"method": "r²SCAN", "program": "dft", "energy_above_hull_meV_per_atom": 0, "magnetic_order": "none"}, "notes_on_the_results": {"notes": ["Electrons, whose edge lies at Γ: 49.3 mₑ along c, 57 along b and 76 along a, with a harmonic mean of 59. Their density-of-states mass, with all bands and valleys, is 20.9 mₑ. At the edge's own wavevector, the next band lies 0.05 eV higher. Among the states within 0.1 eV of the edge, that vertical distance falls to zero."], "on_the_method": {"known_error": "We have no test on bands as narrow as its electrons', whose masses depend strongly on the functional, and whose real carriers often hop as small polarons, while in our tests the holes' masses of nine semiconductors were 13% off HSE06's."}}, "run_times": {"this_property": ["r²SCAN single point with band energies, 6 runs (32 atoms, 24 k-points): from 13 s (bands at 28 k-points) to 57 s (bands at 320 k-points) on 16 vCPUs (AMD EPYC), summing to 3.7 min.", "BoltzTraP2, band interpolation and Boltzmann transport (32 atoms, 6 bands, 664 irreducible k-points): 10 s on 4 vCPUs (AMD EPYC).", "Together these used 60 vCPU-minutes."]}}